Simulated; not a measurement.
{"formula": "SrCeCuSeS2", "space_group": "Cmcm", "property": "electric field gradients and quadrupole couplings", "method": {"name": "r²SCAN", "program": "dft", "known_error": "In our tests on 74 crystals, none a known magnet or with a U, 83 quadrupole couplings lay typically 10% from the measured ones, but small ones can be far off, and in four salts with nearly degenerate d orbitals Fe's Mössbauer splittings were mostly 1.6 to 3 times too large."}, "notes": ["The gradients are for atoms at rest. Vzz is the tensor's principal value of largest size. A coupling is the size of eQVzz/h, for the isotope's tabulated quadrupole moment Q (Stone, IAEA, INDC(NDS)-0833, 2021).", "Spin–orbit coupling is left out, which can move the gradients at and beside Ce. In our tests it moved some heavy elements' by next to nothing, and Bi's in Bi₂Se₃ by over half.", "The gradients are those of the magnetic state, whose order, uneven filling of the orbitals or slight distortion can give a site a gradient or an asymmetry that the structure's symmetry forbids. Where it makes a site's atoms differ, the largest is given. An NQR line leaves out the hyperfine field of that order, which would split it.", "The remaining notes are on the crystal's structure and ground state.", "r²SCAN leaves the 4f electron of trivalent Ce at the Fermi level, which can make an insulator a metal. A partly filled 4f shell has several states in r²SCAN, and a calculation can end in one that is up to 0.1 eV per atom above the lowest.", "Beside the open 4f shell of trivalent Ce, Eu or Yb, the gap in r²SCAN usually opens at the 4f levels, and was 4 to 8 times too narrow in our tests on five oxides.", "r²SCAN can choose the wrong magnetic order, or give one to a crystal that really has none."], "caution": "Some of these results are doubtful; see the notes after them.", "values": {"sites": {"Sr": {"Vzz_1e21_V_per_m2": -3.44, "asymmetry": 0.66, "isotope": "87Sr", "quadrupole_coupling_size_MHz": 25.4, "highest_NQR_line_MHz": 4.07}, "Ce": {"Vzz_1e21_V_per_m2": null}, "Cu": {"Vzz_1e21_V_per_m2": -1.95, "asymmetry": 0.81, "Vzz_axis": "along c", "isotope": "63Cu", "quadrupole_coupling_size_MHz": 10.4, "highest_NQR_line_MHz": 5.72}, "Se": {"Vzz_1e21_V_per_m2": -9.26, "asymmetry": 0.85}, "S": {"Vzz_1e21_V_per_m2": 4.81, "asymmetry": 0.0, "isotope": "33S", "quadrupole_coupling_size_MHz": 8.07, "highest_NQR_line_MHz": 4.03}}}, "structure": {"cell": {"a": 4.073, "b": 13.252, "c": 11.028}, "sites": [["Sr", "4c", 0, 0.2379, 0.25], ["Ce", "4a", 0, 0, 0], ["Cu", "4c", 0, 0.527, 0.25], ["Se", "4c", 0, 0.9157, 0.25], ["S", "8f", 0, 0.3664, 0.5836]], "relaxed_in": "r²SCAN", "starting_structure": "a calculated one from the Open Quantum Materials Database"}, "ground_state": {"method": "r²SCAN", "program": "dft", "energy_above_hull_meV_per_atom": 14, "magnetic_order": "antiferromagnetic", "kind_of_order_is_decided_in_this_method": false}, "notes_on_the_results": {"notes": ["In 10²¹ V/m², Vzz comes out as +5.59 (asymmetry 0.18) at Ce. That isn't given as a value, since the f shell may be partly filled, and this calculation can't be relied on for which of its orbitals are filled.", "By Löwdin's projections, Cu's d orbitals hold 9.78 electrons, and dxy + dx²−y² − (dxz + dyz)/2 − dz² is +0.02, with z along the axis of Vzz. These counts move charge from anions to cations, so they compare only between sites with like neighbours, and to about 0.03 electron. A positive imbalance makes Vzz more positive, but uneven p orbitals, which aren't counted, often outweigh it.", "Where the asymmetry is near 1, Vzz's sign and axis say little.", "The remaining notes are on the crystal's structure and ground state.", "The magnetic order is undecided, since the states that were compared may fill their orbitals differently."]}, "run_times": {"this_property": ["r²SCAN single point with electric field gradients (24 atoms, 72 k-points, spin-polarised): 8.7 min on 16 vCPUs (Intel Xeon).", "r²SCAN single point (24 atoms, 72 k-points, spin-polarised): 12 min on 16 vCPUs (Intel Xeon).", "Together these used 5.5 vCPU-hours."]}}